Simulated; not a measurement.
{"formula": "HfNi14Ga", "space_group": "P4/mmm", "property": "electric field gradients and quadrupole couplings", "method": {"name": "r²SCAN", "program": "our DFT code", "known_error": "In our tests on 74 crystals, none a known magnet or with a U, 83 quadrupole couplings lay typically 10% from the measured ones, but small ones can be far off, and in four salts with nearly degenerate d orbitals Fe's Mössbauer splittings were mostly 1.6 to 3 times too large."}, "notes": ["The gradients are for atoms at rest. Vzz is the tensor's principal value of largest size. A coupling is the size of eQVzz/h, for the isotope's tabulated quadrupole moment Q (Stone, IAEA, INDC(NDS)-0833, 2021). A site's number counts its element's sites in the structure's order.", "Spin–orbit coupling is left out, which can move the gradients at and beside Hf. In our tests it moved some heavy elements' by next to nothing, and Bi's in Bi₂Se₃ by over half.", "The gradients are those of the magnetic state, whose order, uneven filling of the orbitals or slight distortion can give a site a gradient or an asymmetry that the structure's symmetry forbids. Where it makes a site's atoms differ, the largest is given. An NQR line leaves out the hyperfine field of that order, which would split it.", "The remaining notes are on the crystal's structure and ground state.", "r²SCAN can give a metal moments that are too large, or that the real one lacks, and can choose the wrong order."], "caution": "Some of these results are doubtful; see the notes after them.", "values": {"sites": {"Hf": {"Vzz_1e21_V_per_m2": -8.28, "asymmetry": 0.0, "isotope": "177Hf", "quadrupole_coupling_size_MHz": 675, "highest_NQR_line_MHz": 145}, "Ni1": {"Vzz_1e21_V_per_m2": 2.88, "asymmetry": 0.0, "isotope": "61Ni", "quadrupole_coupling_size_MHz": 11.3, "highest_NQR_line_MHz": 5.63}, "Ni2": {"Vzz_1e21_V_per_m2": -1.07, "asymmetry": 0.0, "isotope": "61Ni", "quadrupole_coupling_size_MHz": 4.19, "highest_NQR_line_MHz": 2.09}, "Ni3": {"Vzz_1e21_V_per_m2": 1.35, "asymmetry": 0.31, "isotope": "61Ni", "quadrupole_coupling_size_MHz": 5.3, "highest_NQR_line_MHz": 2.7}, "Ni4": {"Vzz_1e21_V_per_m2": 4.89, "asymmetry": 0.54, "isotope": "61Ni", "quadrupole_coupling_size_MHz": 19.2, "highest_NQR_line_MHz": 10.0}, "Ni5": {"Vzz_1e21_V_per_m2": -0.66, "asymmetry": 0.08, "isotope": "61Ni", "quadrupole_coupling_size_MHz": 2.58, "highest_NQR_line_MHz": 1.29}, "Ga": {"Vzz_1e21_V_per_m2": 0.2, "asymmetry": 0.0, "Vzz_axis": "along c", "isotope": "69Ga", "quadrupole_coupling_size_MHz": 0.846, "highest_NQR_line_MHz": 0.423}}}, "structure": {"cell": {"a": 5.025, "c": 7.111}, "sites": [["Hf", "1a", 0, 0, 0], ["Ni", "1b", 0, 0, 0.5], ["Ni", "1d", 0.5, 0.5, 0.5], ["Ni", "2e", 0, 0.5, 0.5], ["Ni", "2f", 0, 0.5, 0], ["Ni", "8r", 0.2538, 0.2538, 0.262], ["Ga", "1c", 0.5, 0.5, 0]], "relaxed_in": "r²SCAN", "starting_structure": "a calculated one from the Alexandria database"}, "ground_state": {"method": "r²SCAN", "program": "our DFT code", "energy_above_hull_meV_per_atom": 63, "magnetic_order": "ferromagnetic", "kind_of_order_is_decided_in_this_method": false}, "notes_on_the_results": {"notes": ["At Ga, a coarser mesh of k-points changes the gradient by 5%.", "By Löwdin's projections, Ga's p orbital along the axis of Vzz holds 0.94 electrons, and the two across it 0.93 each on average. These counts move charge from anions to cations, so they compare only between sites with like neighbours, and to about 0.03 electron. In our tests an imbalance of under 0.2 electron followed the gradient poorly.", "The gradient at Ni1, Ni2, Ni3, Ni4 and Ni5 is less sure than the known error says. In our repeats of gradients over 0.3 × 10²¹ V/m² that passed our other checks, our DFT code's and VASP's sizes differed by over a quarter at 17 of 48 sites of Ni and 12 of 44 of Ir, against 4% of all others.", "At Hf, Ni1, Ni2, Ni3, Ni4 and Ni5, a coarser mesh of k-points may change the gradient by up to a quarter, or by 0.04 × 10²¹ V/m² where it is small.", "The remaining notes are on the crystal's structure and ground state.", "The magnetic order is undecided, since the lowest states are too close to rank with confidence."]}, "run_times": {"this_property": ["Our DFT code, r²SCAN single point with electric field gradients, 2 runs (16 atoms, spin-polarised): 52 s (490 k-points) and 2.2 min (972 k-points) on 16 vCPUs (Intel Xeon).", "Our DFT code, r²SCAN single point (16 atoms, 1,176 k-points, spin-polarised): 88 s on 16 vCPUs (AMD EPYC).", "Together these used 72 vCPU-minutes."]}}